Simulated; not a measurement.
{"formula": "MgFeGe2", "space_group": "Cmcm", "property": "orbital make-up of the electronic states", "method": {"name": "r²SCAN, with Löwdin's projections of the states", "program": "our DFT code", "known_error": "In our tests on 61 crystals, our DFT code and VASP agreed within 0.05 eV on a centre and 1 point on a share nine times in ten, but another choice of orbitals often changes a share by 10 to 60% of itself, and typically moves a centre by 0.1 eV, or by 0.3 for an early metal's d and 0.7 for a metal's p."}, "notes": ["Our DFT code projects the states on free atoms' orbitals, made orthogonal by Löwdin's method, and our own script averages over energy, so counts and shares are approximate.", "A shell's centre is the mean energy of the middle 80% of its filled states, over all its element's atoms, and its marks are the means around their 10% and 90% points. Its count includes its share of the bonds, so a formally empty shell has one too.", "Energies are from the Fermi level, and states are counted down to −12 eV, or −17 for Ge 4s and Ge 4p. A shell may have gaps between its marks, so its centre is a mean and needn't be a level. Weight in a distant band can pull a mark far out, and the centre too.", "Densities of states are of both spins, and are converged to about 5%, except beside narrow peaks and in dips. Those at the Fermi level are averaged over about 0.1 eV, so beside a steep edge they take in its tail.", "The rest of the states lies in shells that aren't named, such as most elements' outer s, or in no orbital, as between the atoms. Most metals' empty p shells aren't projected on, so their neighbours' counts and shares take in part of that weight.", "The remaining notes are on the crystal's structure and ground state.", "r²SCAN puts the magnetic metals Cr, Fe and Co too low in energy beside many of their compounds, so one that has been made can seem unstable, most of all where that element is among its competing phases.", "r²SCAN can give a metal moments that are too large, or that the real one lacks, and can choose the wrong order."], "values": {"filled_shells": {"Fe 3d": {"electrons_per_atom": 7.1, "centre_eV": -1.95, "lower_mark_eV": -3.9, "upper_mark_eV": -0.7}, "Ge 4s": {"electrons_per_atom": 1.5, "centre_eV": -8.65, "lower_mark_eV": -11.8, "upper_mark_eV": -3.2}, "Ge 4p": {"electrons_per_atom": 3.1, "centre_eV": -3.74, "lower_mark_eV": -8.4, "upper_mark_eV": -1.0}}, "states_at_the_fermi_level_per_eV_per_atom": 0.31, "mean_states_per_eV_per_atom_in_ranges_from_the_fermi_level": {"−1.5 to 0 eV": 0.66, "−0.3 to 0 eV": 0.31, "0 to 0.3 eV": 0.27, "0 to 1.5 eV": 0.39}, "shares_at_the_fermi_level_percent": {"Fe 3d": 43, "Ge 4p": 42, "Ge 4s": 3, "the rest": 12}, "states_at_the_fermi_level_per_eV_per_atom_of_its_element": {"Fe 3d": 0.53, "Ge 4s": 0.018, "Ge 4p": 0.26}}, "structure": {"cell": {"a": 3.44, "b": 9.592, "c": 7.56}, "sites": [["Mg", "4c", 0, 0.0563, 0.25], ["Fe", "4c", 0, 0.7789, 0.25], ["Ge", "8f", 0, 0.3534, 0.0399]], "relaxed_in": "r²SCAN", "starting_structure": "a calculated one from the Alexandria database"}, "ground_state": {"method": "r²SCAN", "program": "our DFT code", "energy_above_hull_meV_per_atom": 155, "magnetic_order": "antiferromagnetic"}, "notes_on_the_results": {"notes": ["Within 1.5 eV of the Fermi level the density of states, per eV and atom and averaged over about 0.1 eV, is highest (1.10) at −0.85 eV. Within 1.5 eV of the Fermi level it is lowest (0.22) at +0.35 eV."]}, "run_times": {"this_property": ["Our DFT code, r²SCAN single point with density of states (16 atoms, 200 k-points, 1,197-point k-mesh for the density of states, spin-polarised): 1.7 min on 16 vCPUs (AMD EPYC)."]}}